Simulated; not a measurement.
{"formula": "V2MoRh", "space_group": "P4/mmm", "property": "orbital make-up of the electronic states", "method": {"name": "r²SCAN, with Löwdin's projections of the states", "program": "our DFT code", "known_error": "In our tests on 61 crystals, our DFT code and VASP agreed within 0.05 eV on a centre and 1 point on a share nine times in ten, but another choice of orbitals often changes a share by 10 to 60% of itself, and typically moves a centre by 0.1 eV, or by 0.3 for an early metal's d and 0.7 for a metal's p."}, "notes": ["Our DFT code projects the states on free atoms' orbitals, made orthogonal by Löwdin's method, and our own script averages over energy, so counts and shares are approximate.", "A shell's centre is the mean energy of the middle 80% of its filled states, over all its element's atoms, and its marks are the means around their 10% and 90% points. Its count includes its share of the bonds, so a formally empty shell has one too.", "Energies are from the Fermi level, and states are counted down to −12 eV, or −17 for V 3d and Mo 4d. A shell may have gaps between its marks, so its centre is a mean and needn't be a level. Weight in a distant band can pull a mark far out, and the centre too.", "Densities of states are of both spins, and are converged to about 5%, except beside narrow peaks and in dips. Those at the Fermi level are averaged over about 0.1 eV, so beside a steep edge they take in its tail.", "The rest of the states lies in shells that aren't named, such as most elements' outer s, or in no orbital, as between the atoms. Most metals' empty p shells aren't projected on, so their neighbours' counts and shares take in part of that weight."], "caution": "The crystal's structure or ground state is in some doubt; see the notes after the results.", "structure": {"cell": {"a": 3.039, "c": 6.046}, "sites": [["V", "2g", 0, 0, 0.2419], ["Mo", "1c", 0.5, 0.5, 0], ["Rh", "1d", 0.5, 0.5, 0.5]], "relaxed_in": "r²SCAN", "starting_structure": "a calculated one from the Alexandria database"}, "values": {"filled_shells": {"V 3d": {"electrons_per_atom": 3.8, "centre_eV": -2.29, "lower_mark_eV": -4.4, "upper_mark_eV": -0.5}, "Mo 4d": {"electrons_per_atom": 5.4, "centre_eV": -2.67, "lower_mark_eV": -4.5, "upper_mark_eV": -1.0}, "Rh 4d": {"electrons_per_atom": 8.3, "centre_eV": -3.56, "lower_mark_eV": -4.9, "upper_mark_eV": -1.5}}, "states_at_the_fermi_level_per_eV_per_atom": 0.91, "mean_states_per_eV_per_atom_in_ranges_from_the_fermi_level": {"−1.5 to 0 eV": 0.8, "−0.3 to 0 eV": 0.78, "0 to 0.3 eV": 1.12, "0 to 1.5 eV": 1.33}, "shares_at_the_fermi_level_percent": {"V 3d": 67, "Rh 4d": 19, "Mo 4d": 6, "the rest": 8}, "states_at_the_fermi_level_per_eV_per_atom_of_its_element": {"V 3d": 1.21, "Mo 4d": 0.21, "Rh 4d": 0.7}}, "ground_state": {"method": "r²SCAN", "program": "our DFT code", "energy_above_hull_meV_per_atom": 46, "magnetic_order": "ferrimagnetic", "kind_of_order_is_decided_in_this_method": false}, "notes_on_the_results": {"notes": ["Within 1.5 eV of the Fermi level the density of states, per eV and atom and averaged over about 0.1 eV, is highest (1.60) at +1.00 eV. Within 1.5 eV of the Fermi level it is lowest (0.49) at −0.40 eV.", "The remaining notes are on the crystal's structure and ground state.", "The magnetic order is undecided, since the lowest states are too close to rank with confidence. DFT often gives a metal weak moments that the real one lacks, so this one's may not be real."]}, "run_times": {"this_property": ["Our DFT code, r²SCAN single point with density of states (4 atoms, 864 k-points, 5,324-point k-mesh for the density of states, spin-polarised): 33 s on 4 vCPUs (AMD EPYC)."]}}